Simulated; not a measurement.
{"formula": "Cs2Sb4S7", "space_group": "P2_1/c", "property": "Bader charges", "method": {"name": "r²SCAN+rVV10, with Bader's analysis of the density", "program": "our DFT code", "known_error": "In our tests on over 100 crystals, our DFT code's and VASP's mean charges of an element differed by 0.01 e in the median, and by about 0.3 e at most, in perchlorates, where our DFT code's match a calculation with all the electrons."}, "notes": ["Sites are numbered by element in the order of the structure's list, and are given only where an element's atoms differ by 0.05 e or more.", "A Bader charge is not an oxidation state: in a salt it's usually smaller, and in an alloy it also counts how the atoms share the space.", "Our own script averages the atoms' charges, and gives any maximum of the density on a bond between two like atoms of a non-metal or metalloid to those atoms.", "The values leave out spin–orbit coupling.", "The remaining notes are on the crystal's structure and ground state.", "The gap in r²SCAN+rVV10 is typically 20 to 30% too narrow, by our tests."], "caution": "The crystal's structure or ground state is in some doubt; see the notes after the results.", "structure": {"cell": {"a": 11.082, "b": 12.292, "c": 11.681, "beta": 99.72}, "sites": [["Cs", "4e", 0.0242, 0.0715, 0.1676], ["Cs", "4e", 0.4584, 0.5471, 0.8093], ["Sb", "4e", 0.1438, 0.1475, 0.5906], ["Sb", "4e", 0.1967, 0.6427, 0.0493], ["Sb", "4e", 0.2976, 0.1395, 0.9483], ["Sb", "4e", 0.3662, 0.6598, 0.4201], ["S", "4e", 0.0932, 0.2037, 0.8953], ["S", "4e", 0.1999, 0.0286, 0.4382], ["S", "4e", 0.2008, 0.7264, 0.8325], ["S", "4e", 0.241, 0.504, 0.2268], ["S", "4e", 0.2626, 0.538, 0.5415], ["S", "4e", 0.3241, 0.2341, 0.1436], ["S", "4e", 0.4127, 0.705, 0.0843]], "relaxed_in": "r²SCAN+rVV10", "starting_structure": "a calculated one from the Materials Project"}, "values": {"mean_charges_e": {"Cs": 0.82, "Sb": 1.19, "S": -0.91}, "charges_of_unlike_sites_e": {"Sb1": 1.19, "Sb2": 1.22, "Sb3": 1.17, "Sb4": 1.16, "S1": -0.93, "S2": -0.88, "S3": -0.9, "S4": -0.99, "S5": -0.9, "S6": -0.9, "S7": -0.9}, "mean_basin_volumes_Å3": {"Cs": 36.7, "Sb": 25.5, "S": 31.0}}, "ground_state": {"method": "r²SCAN+rVV10", "program": "our DFT code", "energy_above_hull_meV_per_atom": 0, "magnetic_order": "none"}, "notes_on_the_results": {"notes": ["The remaining notes are on the crystal's structure and ground state.", "Learned potentials relaxed some other structures of this formula and put them higher, and DFT didn't calculate them, so one may still be lower."]}, "run_times": {"this_property": ["Our DFT code, r²SCAN+rVV10 single point with Bader charges (52 atoms, 36 k-points): 66 s on 16 vCPUs (AMD EPYC)."]}}